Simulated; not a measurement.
{"formula": "Cu2CdGeS4", "space_group": "Pmn2_1", "property": "point defect", "of": {"defect": "Cu on Ge's site"}, "method": {"name": "HSE06 supercell at one k-point, with the atoms held where r²SCAN left them after a search in PBEsol, and corrected for its size", "program": "VASP 6.6.1, with our DFT code for the band gap and the permittivities, and pydefect 0.10.1 for the correction", "known_error": "This sort of defect wasn't checked systematically, but donors' levels deeper than 0.1 eV were 0.3 eV from measured ones on average, and anion vacancies' 0.5 eV."}, "notes": ["Charges from +1 to −3 were calculated, in a supercell of 64 atoms whose images lie 11.9 Å apart. There, at one mean-value k-point, away from Γ, VASP relaxed 15 defect structures with PBEsol, and then, with r²SCAN, the best at each charge that the defect held. A relaxation stops, often at its first step in the second functional, once it is predicted to gain under 4 meV more in the first or 8 meV in the second, and that gain is counted. One that runs out of steps may have up to 50 meV left. The size correction (after Kumagai and Oba) uses a static permittivity of 9.8 to 10.7 by axis.", "Where Cu has a partly filled d or f shell, its levels are less sure, since its structures and spins are r²SCAN's, and a hybrid too can misplace such a shell.", "Each charge's spin was chosen in PBEsol, at a k-point that splits degenerate levels, so a higher one may be the true one. Only the nearest neighbours are listed, so longer bonds may be left out.", "The remaining notes are on the crystal's structure and ground state.", "r²SCAN puts Cu's and Ag's filled d levels too high, so such a compound's gap is typically 0.6 to 1.1 eV too narrow, and can close."], "caution": "Some of these results are doubtful; see the notes after them.", "structure": {"cell": {"a": 7.698, "b": 6.536, "c": 6.293}, "sites": [["Cu", "4b", 0.2494, 0.172, 0], ["Cd", "2a", 0, 0.3423, 0.498], ["Ge", "2a", 0, 0.6776, 0.9958], ["S", "2a", 0, 0.3451, 0.9027], ["S", "2a", 0, 0.7047, 0.3523], ["S", "4b", 0.2304, 0.8449, 0.863]], "relaxed_in": "r²SCAN", "starting_structure": "a measured one from the Crystallography Open Database"}, "values": {"host_band_gap_eV": 1.67, "stable_charges": [0, -1, -2], "further_charges_may_be_stable": true, "transition_levels": [{"charges": "0/-1", "above_valence_band_eV": null, "below_conduction_band_eV": null}, {"charges": "-1/-2", "above_valence_band_eV": 0.99, "below_conduction_band_eV": 0.68}]}, "ground_state": {"method": "r²SCAN", "program": "our DFT code", "energy_above_hull_meV_per_atom": 0, "magnetic_order": "none"}, "notes_on_the_results": {"notes": ["VASP then ran HSE06 on four of the defect's structures and on the perfect cell, with the atoms held. Those are the states that were stable in r²SCAN or might become so, and the hybrid hasn't tested any other charge. The valence-band top is the perfect cell's highest level, moved by r²SCAN's step from its k-point to the true top, and the gap of 1.7 eV is HSE06's by our DFT code.", "A carrier is widely spread in the hybrid. In so small a cell its exchange with itself and the size correction then make its level too deep, so that isn't settled. In our tests such acceptors came out 0.15 to 0.35 eV deeper than measured.", "As the Fermi level rises through the gap, the defect's charge goes from 0 to −1, then −2. (0/−1) isn't settled, and came out 0.33 eV above the valence-band top and 1.34 eV below the conduction-band bottom. (−1/−2) lies 0.99 eV above the valence-band top and 0.68 eV below the conduction-band bottom. No positive state was found to be stable in the gap.", "Counting from the valence-band top, the study from r²SCAN's energies, in the same gap, has (0/−1) at 0.21 eV; (−1/−2) at 1.46 eV. Not all of that study's levels are settled.", "At a charge of −2, with one unpaired electron and 48% of the atoms' spin on one Cu, it has 4 S at 2.27 Å, where Ge had 4 S at 2.25 Å. At a charge of −1, with two unpaired electrons, it has 4 S at 2.26 Å, where Ge had 4 S at 2.25 Å. At a charge of 0, with one unpaired electron and 46% of the atoms' spin on one Cu and three S, it has 4 S at 2.25 Å, where Ge had 4 S at 2.25 Å.", "At a charge of 0 a carrier has a wide orbital, which in so small a cell gains up to 0.10 eV too much by exchange with itself, so it may be bound that much less.", "The closed shell at a charge of −3 didn't come out stable, but may be, since in r²SCAN the size correction and the valence-band top's move to HSE06's come to over two thirds of its level's height."]}, "run_times": {"this_property": ["Our DFT code, r²SCAN single point (16 atoms, 36 k-points): 9 s on 4 vCPUs (AMD EPYC).", "Our DFT code, HSE06 single point (16 atoms, 54 k-points): 75 s on 16 vCPUs (AMD EPYC).", "Our DFT code, r²SCAN single point with band energies (16 atoms, 64 k-points, bands at 4 k-points): 14 s on 4 vCPUs (AMD EPYC).", "Our DFT code, r²SCAN DFPT Γ-point phonons, permittivity and Born charges with their ground state (16 atoms, 72 k-points, 504-point k-mesh for the density and further k-points of its own for the field's response): 3.0 min on 16 vCPUs (AMD EPYC).", "pydefect, finite-size charge corrections, 18 runs: 2 s each on 4 vCPUs, summing to 36 s.", "Its runs, timed or not, include those on the perfect crystal, and the semilocal search for the defect's structures."]}}